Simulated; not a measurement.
{"formula": "Ag6AuZn2", "space_group": "C2/m", "property": "Bader charges", "method": {"name": "r²SCAN, with Bader's analysis of the density", "program": "our DFT code", "known_error": "In our tests on over 100 crystals, our DFT code's and VASP's mean charges of an element differed by 0.01 e in the median, and by about 0.3 e at most, in perchlorates, where our DFT code's match a calculation with all the electrons."}, "notes": ["Sites are numbered by element in the order of the structure's list, and are given only where an element's atoms differ by 0.05 e or more.", "A Bader charge is not an oxidation state: in a salt it's usually smaller, and in an alloy it also counts how the atoms share the space.", "Our own script averages the atoms' charges, and gives any maximum of the density on a bond between two like atoms of a non-metal or metalloid to those atoms.", "Electrons between the atoms, as in an electride, count as an atom's unless the density has a maximum there.", "The values leave out spin–orbit coupling."], "values": {"mean_charges_e": {"Ag": -0.04, "Au": -0.54, "Zn": 0.4}, "charges_of_unlike_sites_e": {"Ag1": -0.06, "Ag2": -0.07, "Ag3": 0.01}, "mean_basin_volumes_Å3": {"Ag": 17.4, "Au": 20.1, "Zn": 12.6}}, "structure": {"cell": {"a": 10.559, "b": 2.964, "c": 10.035, "beta": 107.99}, "sites": [["Ag", "4i", 0.0198, 0, 0.3522], ["Ag", "4i", 0.3121, 0, 0.4131], ["Ag", "4i", 0.3293, 0, 0.1248], ["Au", "2a", 0, 0, 0], ["Zn", "4i", 0.3502, 0, 0.794]], "relaxed_in": "r²SCAN", "starting_structure": "a calculated one from the Alexandria database"}, "ground_state": {"method": "r²SCAN", "program": "our DFT code", "energy_above_hull_meV_per_atom": 15, "magnetic_order": "none"}, "run_times": {"this_property": ["Our DFT code, r²SCAN single point with Bader charges (9 atoms, 576 k-points): 18 s on 16 vCPUs (AMD EPYC)."]}}